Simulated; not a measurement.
{"formula": "In2GaCl3", "space_group": "P-1", "property": "band gap", "method": {"name": "HSE06, without phonons or spin–orbit coupling, but for the values that name the coupling", "program": "dft", "known_error": "In our tests on 31 oxides and halides of Zn, Cd, Ga, In, Ge, Sn or Sb, HSE06's gap was nearly always narrower than the measured one, by 0.55 eV on average."}, "notes": ["HSE06's band edges were sought on its k-mesh, at points where the ground state's bands lie at or near their edges, and where its own levels pointed to a narrower gap. So a place that symmetry doesn't fix is usually taken from those bands, and is only rough.", "Coordinates of k are in the reciprocal axes of the conventional cell."], "values": {"band_gap_eV": 1.62, "gap_type": "indirect", "valence_top_at": "near k = (−0.48, 0.26, 0.25)", "conduction_bottom_at": "near k = (−0.6, 0.23, 0.21)", "least_direct_gap_eV": 1.74, "least_direct_gap_at": "near k = (−0.54, 0.24, 0.24)", "band_gap_with_spin_orbit_eV": 1.6}, "structure": {"cell": {"a": 6.06, "b": 7.613, "c": 7.67, "alpha": 100.92, "beta": 103.9, "gamma": 103.43}, "sites": [["In", "2i", 0.0898, 0.3146, 0.0288], ["In", "2i", 0.2598, 0.3371, 0.6455], ["Ga", "2i", 0.4214, 0.9506, 0.6869], ["Cl", "2i", 0.1229, 0.0711, 0.2607], ["Cl", "2i", 0.2565, 0.6029, 0.4185], ["Cl", "2i", 0.3901, 0.7523, 0.9186]], "relaxed_in": "r²SCAN+rVV10", "starting_structure": "a calculated one from the Alexandria database"}, "ground_state": {"method": "r²SCAN+rVV10", "program": "dft", "energy_above_hull_meV_per_atom": 76, "band_gap_eV": 1.29, "magnetic_order": "none"}, "notes_on_the_results": {"notes": ["At their nearest, the two edges' k-points lie 0.15 Å⁻¹ apart.", "The gap with spin–orbit coupling is HSE06's, less the 0.02 eV that the coupling takes from the gap in r²SCAN on this structure."]}, "run_times": {"this_property": ["HSE06 single point with band energies (12 atoms, 60 k-points, bands at 5 k-points): 27 s on 32 vCPUs (Intel Xeon).", "r²SCAN single point (12 atoms, 36 k-points): 11 s on 4 vCPUs (Intel Xeon).", "r²SCAN single point (12 atoms, 120 k-points): 13 s on 16 vCPUs (Intel Xeon).", "r²SCAN single point with band energies, 3 runs (12 atoms, 36 k-points): from 5 s (bands at 45 k-points) to 11 s (bands at 145 k-points) on 16 vCPUs, summing to 25 s.", "r²SCAN single point with band energies (12 atoms, 36 k-points, bands at 15 k-points): 19 s on 4 vCPUs (Intel Xeon).", "r²SCAN+SOC single point with band energies (12 atoms, 36 k-points, with a search for the band edges over many further k-points): 21 s on 16 vCPUs (Intel Xeon).", "Together these used 32 vCPU-minutes.", "Of these, the runs added for a study of the band edges with spin–orbit coupling (methods run: r²SCAN, r²SCAN+SOC) used 18 vCPU-minutes.", "A calculation may also rest on runs that weren't added for it."]}}